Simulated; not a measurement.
{"formula": "Sr5IrAu", "space_group": "C2/c", "property": "relaxed structure and formation energy", "method": {"name": "r²SCAN", "program": "our DFT code", "known_error": "On alloys and other crystals with few anions or none in our tests, it missed measured formation enthalpies by 0.05 eV per atom and volumes by 1.5% on average. Its competing phases and elements may have used any of our builds. Put on one zero, their energies agreed within 0.13 meV per atom in nine of ten, but about one magnetic run in fifty ended in another state."}, "notes": ["A learned potential took the relaxation's first steps, and DFT finished it. No distortion of lower symmetry was looked for, except any that an order of spins or orbitals brings, so the crystal may be unstable against one.", "The values with spin–orbit coupling rest on a further run, with no atom moved. All the others leave it out. In our tests on six compounds, our DFT code and VASP differed by 0.01 eV per atom on average in the coupling's effect on the formation energy.", "The hull is built from a list of measured and predicted phases of these elements, in the same method. Most of those were relaxed by a learned potential and then loosely by DFT, which in a few left the potential's cell as it was.", "In our tests the cohesive energies of 22 transition metals missed by 0.4 eV per atom on average, and a compound carries its elements' errors in proportion.", "The states at the Fermi level are averaged over about 0.1 eV.", "A label such as Sr1 counts that element's sites, in the structure's order.", "The formation energy is relative to fcc Sr (ferromagnetic in r²SCAN, unlike the real metal; the moments lower that metal by about 8 meV per Sr atom), fcc Ir and fcc Au.", "Our list of phases has no other structure of this formula, so none was compared."], "values": {"formation_energy_eV_per_atom": -0.315, "energy_above_hull_meV_per_atom": 63, "cohesive_energy_eV_per_atom": 3.1, "band_gap_eV": 0.0, "states_at_fermi_level_per_eV_per_atom": 0.53, "unenhanced_sommerfeld_coefficient_mJ_per_K2_per_mol_of_atoms": 1.24, "density_g_per_cm3": 4.54, "volume_Å3_per_atom": 43.25, "magnetic_order": "none", "formation_energy_with_spin_orbit_eV_per_atom": -0.294, "band_gap_with_spin_orbit_eV": 0.0, "states_at_fermi_level_with_spin_orbit_per_eV_per_atom": 0.54, "dimensions_of_bonding": 3, "is_polar": false, "nearest_neighbours_Å": {"Sr–Ir": 2.87, "Sr–Au": 3.1}, "neighbours": {"Sr1": "2 Ir at 2.87 Å (144° apart) and 1 Au at 3.20 Å", "Sr2": "1 Ir at 2.91 Å and 2 Au at 3.22 and 3.62 Å", "Sr3": "1 Ir at 2.94 Å and 1 Au at 3.10 Å (Ir–Sr–Au 167°)", "Ir": "6 Sr (2 at 2.87, 2 at 2.91 and 2 at 2.94 Å) [octahedron, angles 84 to 96°]", "Au": "7 Sr (5 at 3.10 to 3.22 and 2 at 3.62 Å) [distorted pentagonal bipyramid]"}, "shortest_distances_of_other_pairs_Å": {"Sr–Sr": 3.88}, "lowest_mixture_of_other_formulas": [{"formula": "Sr2Au", "space_group": "Pbca", "share_of_atoms": 0.429, "formation_energy_eV_per_atom": -0.59, "structure_is_by_analogy": true}, {"formula": "Sr6Ir", "space_group": "Pnma", "share_of_atoms": 0.4, "formation_energy_eV_per_atom": -0.158, "structure_is_from": "Alexandria"}, {"formula": "SrIr", "space_group": "P6_3/mmc", "share_of_atoms": 0.171, "formation_energy_eV_per_atom": -0.361, "structure_is_by_analogy": true}], "energy_above_that_mixture_meV_per_atom": 63}, "structure": {"cell": {"a": 13.048, "b": 9.274, "c": 10.929, "beta": 113.69}, "sites": [["Sr", "4e", 0, 0.0962, 0.25], ["Sr", "8f", 0.0396, 0.3025, 0.963], ["Sr", "8f", 0.2406, 0.0598, 0.6383], ["Ir", "4a", 0, 0, 0], ["Au", "4e", 0, 0.4417, 0.25]], "relaxed_in": "r²SCAN", "before_relaxation": {"source": "a calculated one from the Alexandria database", "space_group": "C2/c", "cell": {"a": 13.032, "b": 9.266, "c": 10.98, "beta": 113.26}, "sites": [["Sr", "4e", 0, 0.0971, 0.25], ["Sr", "8f", 0.0474, 0.3024, 0.9647], ["Sr", "8f", 0.2388, 0.0683, 0.6402], ["Ir", "4a", 0, 0, 0], ["Au", "4e", 0, 0.4427, 0.25]]}}, "notes_on_the_results": {"notes": ["No moments survive from a start with parallel spins."]}, "run_times": {"relaxation_and_ground_state": ["The learned potential PET-MAD, first guess at the structure, which DFT may not use (14 atoms): 12 s on 4 vCPUs (Intel Xeon).", "Our DFT code, r²SCAN single point, 2 runs (14 atoms): 18 s (60 k-points, light settings) and 42 s (18 k-points, spin-polarised) on 4 vCPUs (AMD EPYC).", "Our DFT code, r²SCAN single point (14 atoms, 60 k-points, spin-polarised, light settings): 10 s on 16 vCPUs (AMD EPYC).", "Our DFT code, r²SCAN relaxation, 2 runs (14 atoms): 19 s (144 k-points, 2 steps) and 22 s (75 k-points, 5 steps) on 16 vCPUs (AMD EPYC).", "Our DFT code, r²SCAN single point with band energies (14 atoms, 75 k-points, bands at 114 k-points): 22 s on 16 vCPUs (AMD EPYC).", "Our DFT code, r²SCAN single point with density of states (14 atoms, 45 k-points, 360-point k-mesh for the density of states): 22 s on 16 vCPUs (AMD EPYC).", "Our DFT code, r²SCAN+SOC single point with density of states (14 atoms, 45 k-points, 360-point k-mesh for the density of states): 80 s on 16 vCPUs (AMD EPYC).", "Together these used 51 vCPU-minutes."]}}